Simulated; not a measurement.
{"material": "amorphous Al₉₃Si₇ oxide", "nominal_atomic_percent": {"Al": 36.69, "O": 60.55, "Si": 2.76}, "how_its_cells_were_made": "The learned potential PET-MAD-S 1.6 cooled 6 melts of about 99 atoms (starting temperature 3100 to 3400 K) at 69 to 75 K/ps, with its pressure corrected to DFT's, to 45% of their starting temperature, and then to 300 K in a few ps. VASP, in r²SCAN+rVV10 without spin, then relaxed each glass's atoms and volume at 0 K. Springs kept the hot anions from pairing. So fast a quench leaves more disorder than a real glass has, and the composition may really crystallise or unmix.", "cell": "Number 3 of 6. One cell's values scatter about the glass's.", "atoms_in_the_cell": {"Al": 38, "O": 61, "Si": 2}, "structure": {"method": "A learned potential's quench, last relaxed in r²SCAN+rVV10 by our DFT code.", "cubic_cell_side_angstrom": 10.21, "positions_angstrom": {"Al": [[8.15, 5.52, 4.16], [9.69, 2.78, 5.34], [9.49, 7.93, 4.79], [0.83, 9.44, 0.58], [9.16, 4.87, 7.8], [2.26, 4.87, 6.34], [5.85, 1.46, 9.85], [0.78, 6.8, 7.71], [3.12, 7.87, 9.64], [3.19, 0.23, 7.86], [6.82, 4.18, 9.05], [4.34, 5.56, 0.01], [6.33, 4.42, 1.59], [4.64, 2.43, 7.11], [5.24, 2.5, 3.86], [1.0, 7.18, 2.95], [6.21, 0.07, 2.42], [5.34, 5.91, 5.21], [9.33, 10.15, 3.19], [1.74, 8.4, 5.83], [2.11, 2.08, 5.65], [0.65, 4.57, 3.47], [4.61, 7.78, 2.41], [3.96, 7.52, 7.17], [1.28, 1.63, 2.72], [7.63, 6.75, 9.15], [3.68, 5.13, 3.46], [10.18, 6.78, 0.12], [3.67, 10.15, 4.47], [7.02, 3.41, 6.12], [7.72, 7.5, 2.04], [8.3, 9.72, 8.89], [3.52, 0.11, 1.37], [0.49, 0.55, 7.81], [8.33, 2.48, 2.91], [2.21, 3.02, 8.92], [3.07, 3.35, 1.59], [7.02, 7.96, 6.5]], "O": [[5.18, 0.58, 1.06], [5.18, 0.73, 3.76], [3.96, 6.42, 8.71], [6.81, 9.64, 6.02], [1.45, 7.28, 9.29], [3.5, 8.74, 5.53], [8.87, 0.36, 7.41], [7.36, 5.53, 7.89], [7.8, 0.72, 2.69], [0.76, 5.03, 7.38], [3.88, 8.86, 8.31], [9.07, 3.93, 3.9], [1.96, 1.29, 8.63], [3.23, 3.96, 10.08], [7.36, 5.79, 2.52], [9.46, 6.45, 8.7], [3.55, 1.14, 6.26], [0.7, 3.16, 9.71], [9.93, 6.18, 3.83], [4.52, 4.81, 1.72], [4.81, 6.55, 3.63], [1.32, 3.78, 5.06], [7.48, 8.25, 8.21], [3.77, 5.09, 5.31], [5.44, 2.72, 5.55], [7.94, 1.86, 5.42], [2.71, 1.61, 1.52], [5.49, 7.11, 6.44], [2.56, 9.42, 0.24], [8.89, 8.39, 3.01], [3.96, 7.18, 0.88], [10.03, 9.76, 9.38], [0.07, 7.71, 6.39], [2.36, 6.79, 6.66], [8.76, 3.86, 6.45], [7.94, 7.11, 5.21], [6.19, 3.22, 7.72], [9.18, 9.78, 4.97], [0.54, 1.81, 6.44], [6.59, 3.13, 2.88], [10.1, 5.24, 0.94], [6.27, 5.59, 10.17], [9.91, 1.72, 3.73], [0.7, 7.82, 1.37], [2.07, 5.78, 3.09], [8.61, 3.98, 9.29], [4.57, 1.36, 8.58], [1.35, 3.4, 2.34], [1.64, 9.62, 7.11], [8.38, 7.46, 0.42], [2.26, 1.08, 4.16], [6.17, 3.15, 0.19], [1.06, 8.39, 4.19], [6.24, 8.5, 2.23], [6.72, 4.86, 5.06], [3.78, 3.31, 3.35], [0.44, 0.21, 1.97], [2.98, 3.43, 7.26], [8.9, 2.91, 1.35], [7.25, 0.53, 9.69], [3.63, 9.21, 2.78]], "Si": [[8.13, 0.33, 5.94], [9.71, 3.78, 0.31]]}}, "density": {"method": "The volume that VASP's r²SCAN+rVV10 gave after the learned potential's quench.", "known_error": "It was 4% from the measured density (root mean square) in 45 oxide glasses and dense films.", "g_per_cm3": 3.21}, "thermal_conductivity": {"method": "Calculated by the harmonic theory of Allen and Feldman, in r²SCAN+rVV10 without spin, by our plane-wave PAW DFT code. That relaxed the cell's atoms again at its volume, to 0.003 eV/Å, and found its force constants by perturbation theory, at 500 eV and Γ. They were interpolated to 4×4×4 wavevectors, with the long-ranged forces of the Born charges. A mode's diffusivity sums its couplings to the others by the heat flux, and we gave that sum's delta function a Gaussian's standard deviation of 1.6 meV, which is four spacings of the lower half of the modes. The modes have Bose–Einstein statistics, and the structure is frozen at every temperature. Anharmonicity, the long free paths of sound waves, any electrons' heat and a film's interfaces are left out.", "known_error": "It usually reads low, and it failed its check on films. For about 55 bulk oxide glasses at room temperature, it gave a median 0.8 of the measured value, and 0.65 to 1.1 for eight in ten. About a quarter of those were measured as diffusivities, which we multiplied by our own heat capacities. For 19 oxide and nitride films the median was 0.8 too, but that range was 0.5 to 1.6, and it predicted the changes between one laboratory's films no better than assuming none. In–Zn and In–Ga–Zn oxides read 0.45 to 0.75, and no oxide of Hf or Zr could be checked. Other temperatures are nearly unchecked, and the cold values can be much lower still, as Si₃N₄'s was at 100 K.", "cautions": ["Some of these results are doubtful; see the notes after them."], "at_300_k_w_per_m_k": 1.58, "along_x_y_and_z_at_300_k_w_per_m_k": [1.61, 1.59, 1.52], "by_temperature_w_per_m_k": {"100 K": 0.56, "150 K": 0.918, "200 K": 1.2, "250 K": 1.42, "300 K": 1.58, "400 K": 1.78, "500 K": 1.9, "600 K": 1.97}, "notes_on_the_results": {"cautions": ["In this cell, halving or doubling the Gaussian changes the value at 100 K by 11%."]}}, "dielectric_response": {"method": "Perturbation theory in r²SCAN+rVV10 by our DFT code, on a shifted 2×2×2 mesh, with the ions' part from the harmonic modes at Γ. One soft mode can dominate that part in a cell.", "known_error": "These weren't themselves checked against measurements. In 356 oxide cells both constants were a median 2% above those of a method in VASP, whose static constant erred by about 25% against measured oxides. That one was 1.6 to 1.8 times too high for five of nine films with much La or Zr, and only 0.4 to 0.6 of the four highest measured constants, those of Nb₂O₅, SrTa₂O₆, LaLuO₃ and a bismuth borate.", "electronic_dielectric_constant": 2.81, "static_dielectric_constant": 8.14, "mean_born_charges_e": {"Al": 2.79, "O": -1.84, "Si": 3.19}}, "run_times": ["r²SCAN+rVV10 relaxation, perturbation theory with a field and Allen–Feldman sums in our DFT code (101 atoms): 348 s on 16 vCPUs (AMD EPYC)."]}